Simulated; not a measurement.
{"formula": "CuAlS2", "space_group": "I-42d", "property": "point defect", "of": {"defect": "F on S's site"}, "method": {"name": "r²SCAN supercell at one k-point, searched from several starting structures in PBEsol, corrected for its size, and set against HSE06's band edges", "program": "VASP 6.6.1, with our DFT code for the band edges and the permittivity, and pydefect 0.10.1 for the correction", "known_error": "Twenty donors' levels were 0.15 eV from measured ones on average, but the seven deeper than 0.1 eV were 0.4 off and the worst 1.4; formation energies were 0.5 eV off for Schottky and Frenkel pairs, nearly all in halides, and a like calculation of neutral oxygen vacancies was 0.8 eV off."}, "notes": ["Charges from +1 to −1 were calculated, in a supercell of 48 atoms whose images lie 9.9 Å apart. There, at one mean-value k-point, away from Γ, VASP relaxed nine defect structures with PBEsol, and then, with r²SCAN, the best at each charge that the defect held. A relaxation stops, often at its first step in the second functional, once it is predicted to gain under 4 meV more in the first or 8 meV in the second, and that gain is counted. One that runs out of steps may have up to 50 meV left. The size correction (after Kumagai and Oba) uses a static permittivity of 7.8 to 8.1 by axis.", "F₂ is taken as no richer than at 1000 K and 1 bar, and all else is at 0 K.", "The remaining notes are on the crystal's structure and ground state.", "r²SCAN puts Cu's and Ag's filled d levels too high, so such a compound's gap is typically 0.6 to 1.1 eV too narrow, and can close."], "caution": "Some of these results are doubtful; see the notes after them.", "values": {"host_band_gap_eV": 3.16, "stable_charges": [1, -1], "further_charges_may_be_stable": true, "transition_levels": [{"charges": "+1/-1", "above_valence_band_eV": 2.16, "below_conduction_band_eV": 0.99}], "formation_energy_with_fermi_level_at_valence_band_top_eV": {"+1": 0.52, "-1": 4.84}, "formation_energy_with_fermi_level_in_mid_gap_eV": 2.09, "growth_for_these_energies": {"favours_the_defect": "most", "chemical_potentials_from_elements_at_0_K_eV": {"F": -4.84, "S": -1.47}, "in_equilibrium_with": ["elemental Cu", "solid CuAl₅S₈ from the Materials Project", "solid AlF₃ from the Materials Project"]}}, "structure": {"cell": {"a": 5.294, "c": 10.478}, "sites": [["Cu", "4a", 0, 0, 0], ["Al", "4b", 0, 0, 0.5], ["S", "8d", 0.2568, 0.25, 0.125]], "relaxed_in": "r²SCAN", "starting_structure": "a measured one from the Crystallography Open Database"}, "ground_state": {"method": "r²SCAN", "program": "our DFT code", "energy_above_hull_meV_per_atom": 0, "magnetic_order": "none"}, "notes_on_the_results": {"notes": ["Aligned by the mean electrostatic potential, HSE06's valence-band top lies 0.82 eV below r²SCAN's, and its conduction-band bottom 0.04 eV above r²SCAN's, whose gap is 2.30 eV with the supercell's settings. Unless it is said below, a deep level stays put while those edges move, so its depth changes by that edge's shift.", "The level (+1/−1) takes more than one electron at once, but there the charge 0 lies 0.08 eV higher with its electron self-trapped (and its self-interaction taken out), so near that a negative U isn't shown.", "At a charge of +1, it has 2 Al at 1.85 Å, where S had 2 Al at 2.26 Å and 2 Cu at 2.31 Å, and lies 0.8 Å off the site. At a charge of −1, it has 1 Al at 1.70 Å and 1 Cu at 2.36 Å, where S had 2 Al at 2.26 Å and 2 Cu at 2.31 Å, and lies 1.1 Å off the site, and one Cu atom has moved 1.0 Å off its site.", "The following capture's numbers are only for information, and aren't settled, since one of its two states is never stable. At a charge of 0 the defect can capture a hole from the valence-band top, which frees 2.24 eV. The atoms then move, by 5.3 amu^½ Å in mass-weighted distance, and give 0.95 eV to phonons, so the emission peaks at 1.29 eV. Of that relaxation, 0.09 eV is the correction for the cell's size, mostly for the ions' polarisation beyond it. The motion and its forces are only those within the cell. By the forces that set off that motion, the phonons' mean energy is 31 meV, and so the Huang–Rhys factor is 31. That makes the band 0.40 eV wide at half its height in the cold, and 0.55 eV at 300 K. The two states' parabolas cross 0.44 eV up, which is the classical barrier to capture without light. Any error in HSE06's gap passes into these energies. This capture is at the level (+1/0), 2.24 eV above the valence-band top and 0.92 eV below the conduction-band bottom. That isn't among the levels above, since the state at a charge of 0 misses being stable by 0.08 eV where it comes nearest. In that state the electron traps itself. 26% of its orbital is on one Al, with 12% on one S, 15% in all on two Cu and 7% on one F nearby. The Al's bond to F, of 1.86 Å, lengthens by 0.16 Å, and its 3 bonds to S, of 2.23 to 2.27 Å, lengthen by between 0.08 and 0.13 Å. The Al moves 0.36 Å relative to those neighbours.", "With the Fermi level at the valence-band top, the formation energy is 2.75 eV at a charge of 0. By these runs that charge is never stable.", "Only the nearest neighbours are listed, so longer bonds may be left out. HSE06 often makes so wide a gap too narrow, by a few tenths of an eV or, in the widest, by over 2 eV, so levels may lie further from one edge or both than is given, and one just inside the true gap may be missed. The edges' error also passes into the formation energies of charged states, and of those with a shallow or localised carrier."]}, "run_times": {"this_property": ["Our DFT code, r²SCAN single point (8 atoms, 75 k-points): 2 s on 4 vCPUs (AMD EPYC).", "Our DFT code, HSE06 single point with band energies (8 atoms, 75 k-points, bands at 2 k-points): 17 s on 16 vCPUs (AMD EPYC).", "Our DFT code, r²SCAN single point with band energies (8 atoms, 147 k-points, bands at 4 k-points): 3 s on 4 vCPUs (AMD EPYC).", "Our DFT code, r²SCAN DFPT Γ-point phonons, permittivity and Born charges with their ground state (8 atoms, 5×5×5 k-mesh, 6×6×6 k-mesh for the field's response in a reduced basis): 66 s on 16 vCPUs (AMD EPYC).", "pydefect, finite-size charge corrections, 11 runs: 2 to 3 s each on 4 vCPUs (Intel Xeon), summing to 25 s.", "Its runs, timed or not, include those on the perfect crystal, and any on an element, but not those behind its hull of competing phases."]}}